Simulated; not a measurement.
{"formula": "Na2CrV2Se6", "space_group": "C2/m", "property": "plasma frequency and Fermi velocity", "method": {"name": "r²SCAN", "program": "The DFT code and BoltzTraP2 26.3.1", "known_error": "In our tests on 28 metals, its plasma frequencies missed the measured ones by 13% in the median and were mostly too high, most of all in the magnets Fe and FeSn, at 1.7 and 2.6 times the measured."}, "notes": ["BoltzTraP2 interpolated the bands from 728 irreducible k-points. The sums over the Fermi surface are at 300 K, without spin–orbit coupling. The plasma frequency is Drude's, unscreened. All electrons are taken to have one mean free path λ, which isn't calculated. Correlations that make electrons heavier are left out.", "These are the figures of the magnetic order that is given, and can change much with that order.", "The remaining notes are on the crystal's structure and ground state.", "Without a U, r²SCAN can turn an insulating sulfide or selenide with moments into a metal, as r²SCAN did GaV₄S₈ in our tests, though most such metals had no gap in HSE06 either.", "r²SCAN can give a metal moments that are too large, or that the real one lacks, and can choose the wrong order."], "caution": "Some of these results are doubtful; see the notes after them.", "structure": {"cell": {"a": 6.238, "b": 11.034, "c": 7.382, "beta": 108.02}, "sites": [["Na", "4g", 0, 0.1591, 0], ["Cr", "2c", 0, 0, 0.5], ["V", "4h", 0, 0.3212, 0.5], ["Se", "4i", 0.2662, 0, 0.3054], ["Se", "8j", 0.2434, 0.1629, 0.71]], "relaxed_in": "r²SCAN", "starting_structure": "a calculated one, made by putting other elements into a structure from the Materials Project or the Crystallography Open Database and relaxing it with the learned potential PET-OMat"}, "values": {"plasma_frequency_eV": 0.62, "rms_fermi_velocity_1e5_m_per_s": 1.14, "resistivity_times_mean_free_path_1e-16_ohm_m2": 158, "lowest_plasma_frequency_eV": 0.32, "highest_plasma_frequency_eV": 0.74, "resistivity_times_mean_free_path_along_best_axis_1e-16_ohm_m2": 117, "resistivity_times_mean_free_path_along_worst_axis_1e-16_ohm_m2": 436, "spin_polarisation_of_current_percent": 88}, "ground_state": {"method": "r²SCAN", "program": "dft", "energy_above_hull_meV_per_atom": 28, "magnetic_order": "ferromagnetic", "kind_of_order_is_decided_in_this_method": false}, "notes_on_the_results": {"notes": ["The plasma frequency is 0.74 eV along b, 0.72 at 4° from a and 0.32 at 4° from the normal to the ab plane, with a root mean square of 0.62.", "The resistivity times λ is 117 × 10⁻¹⁶ Ω m² at 4° from a, 123 along b and 436 at 4° from the normal to the ab plane, with a harmonic mean of 158.", "The mean plasma frequency is 0.61 eV for the majority spin and 0.16 eV for the minority spin, which add in squares. In these sums the two spins have 0.25 and 0.01 states per eV and atom, with root-mean-square velocities of 1.11 and 2.01 × 10⁵ m/s. With one relaxation time, the current's spin polarisation is 88%, in favour of the majority spin.", "In this method it has few carriers, whose number rests on a slight overlap of the bands, so these figures are only rough.", "The remaining notes are on the crystal's structure and ground state.", "The magnetic order is undecided, since the lowest states are too close to rank with confidence."]}, "run_times": {"this_property": ["r²SCAN single point with band energies, 6 runs (11 atoms, 384 k-points, spin-polarised): from 50 s (bands at 109 k-points) to 1.7 min (bands at 364 k-points) on 16 vCPUs (Intel Xeon), summing to 7.9 min.", "BoltzTraP2, band interpolation and Boltzmann transport, 3 runs (11 atoms, 8 bands): from 4 s (109 irreducible k-points) to 6 s (728 irreducible k-points) on 4 vCPUs (Intel Xeon), summing to 15 s.", "Together these used 2.1 vCPU-hours."]}}